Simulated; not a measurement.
{"formula": "Li5VO(PO4)2", "space_group": "Ibam", "property": "orbital make-up of the electronic states", "method": {"name": "r²SCAN+U (U = 1 eV on V), with Löwdin's projections of the states", "program": "our DFT code", "known_error": "In our tests on eleven compounds of Cr to Ni, VASP's U, which acts on other orbitals than our DFT code's, gave the d states 1 to 9 points more of the valence edge, in one made the lowest empty state another band's, and moved the d states' centre up by up to 0.4 eV and the anion's p down by up to 0.6 in the five where those were compared, while another choice of orbitals often changes a share by 10 to 60% of itself."}, "notes": ["Our DFT code projects the states on free atoms' orbitals, made orthogonal by Löwdin's method, and our own script averages over energy, so counts and shares are approximate.", "A shell's centre is the mean energy of the middle 80% of its filled states, over all its element's atoms, and its marks are the means around their 10% and 90% points. Its count includes its share of the bonds, so a formally empty shell has one too.", "What a shell has below the lowest energy that is counted, as in the 2s bands of N, O and F, is left out, so its count can be short.", "Energies are from the valence-band top, and states are counted down to −12 eV. A shell may have gaps between its marks, so its centre is a mean and needn't be a level. Weight in a distant band can pull a mark far out, and the centre too.", "The U lowers the filled states of the shell that it acts on and raises the empty ones, so these figures depend on its size.", "The shares of the highest filled and the lowest empty state are means over any states that are degenerate with them. Those within 0.3 eV can differ, since a flatter band nearby can outweigh that state.", "The rest of the states lies in shells that aren't named, such as most elements' outer s, or in no orbital, as between the atoms. Most metals' empty p shells aren't projected on, so their neighbours' counts and shares take in part of that weight.", "The remaining notes are on the crystal's structure and ground state.", "In our tests on oxides, the gap in r²SCAN with a U missed measured ones by 0.5 eV on average, and was about as often too wide as too narrow.", "r²SCAN+U can choose the wrong magnetic order, or give one to a crystal that really has none.", "With a U, an order of the d orbitals can distort a crystal far more than it really does."], "caution": "The crystal's structure or ground state is in some doubt; see the notes after the results.", "structure": {"cell": {"a": 9.172, "b": 9.192, "c": 7.879}, "sites": [["Li", "4a", 0, 0, 0.25], ["Li", "8f", 0.2752, 0, 0.25], ["Li", "8g", 0, 0.2758, 0.25], ["V", "4d", 0.5, 0, 0], ["P", "8j", 0.2086, 0.2083, 0], ["O", "4b", 0.5, 0, 0.25], ["O", "8j", 0.1237, 0.6807, 0], ["O", "8j", 0.1855, 0.375, 0], ["O", "16k", 0.141, 0.1411, 0.1599]], "relaxed_in": "r²SCAN+U (U = 1 eV on V)", "starting_structure": "a calculated one from the Materials Project"}, "values": {"filled_shells": {"V 3d": {"electrons_per_atom": 3.2, "centre_eV": -2.47, "lower_mark_eV": -6.3, "upper_mark_eV": -0.1}, "P 3p": {"electrons_per_atom": 1.1, "centre_eV": -6.93, "lower_mark_eV": -7.6, "upper_mark_eV": -4.8}, "O 2p": {"electrons_per_atom": 5.1, "centre_eV": -4.5, "lower_mark_eV": -7.6, "upper_mark_eV": -2.4}}, "shares_within_0.3_eV_of_the_valence_band_top_percent": {"V 3d": 76, "O 2p": 21, "the rest": 2}, "shares_within_0.3_eV_of_the_conduction_band_bottom_percent": {"V 3d": 81, "O 2p": 17, "the rest": 2}, "shares_of_the_highest_filled_state_percent": {"V 3d": 73, "O 2p": 24, "the rest": 3}, "shares_of_the_lowest_empty_state_percent": {"V 3d": 83, "O 2p": 14, "P 3p": 1, "the rest": 2}, "other_spins_edge_below_the_valence_band_top_eV": 1.99, "other_spins_edge_above_the_conduction_band_bottom_eV": 1.21, "top_and_bottom_have_opposite_spins": false}, "ground_state": {"method": "r²SCAN+U", "program": "our DFT code", "energy_above_hull_meV_per_atom": 50, "magnetic_order": "ferromagnetic", "kind_of_order_is_decided_in_this_method": false}, "notes_on_the_results": {"notes": ["The remaining notes are on the crystal's structure and ground state.", "The crystal's structure is within 0.1 Å of space group I4/mcm.", "The crystal's relaxation began in space group I4/mcm with 34 atoms in the primitive cell, and didn't keep that symmetry.", "The magnetic order is undecided, since the lowest states are too close to rank with confidence.", "The electrons with a U may settle in several states, and this is the lowest that a search found in this cell."]}, "run_times": {"this_property": ["Our DFT code, r²SCAN+U single point with density of states (34 atoms, 5×5×5 k-mesh, 10×10×10 k-mesh for the density of states, spin-polarised): 2.0 min on 16 vCPUs (AMD EPYC)."]}}